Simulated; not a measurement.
{"formula": "K3Cu2RhF9", "space_group": "P-3m1", "property": "relaxed structure and formation energy", "method": {"name": "r²SCAN", "program": "dft", "known_error": "On oxides and halides in our tests, it missed measured formation enthalpies by 0.07 eV per atom and volumes by 1% on average. Its competing phases and elements may have used any of our builds. Put on one zero, their energies agreed within 0.13 meV per atom in nine of ten, but about one magnetic run in fifty ended in another state."}, "notes": ["A learned potential took the relaxation's first steps, and DFT finished it. No distortion of lower symmetry was looked for, except any that an order of spins or orbitals brings, so the crystal may be unstable against one.", "The hull is built from a list of measured and predicted phases of these elements, in the same method. Most of those were relaxed by a learned potential and then loosely by DFT, which in a few left the potential's cell as it was.", "In our tests the cohesive energies of 22 transition metals missed by 0.4 eV per atom on average, and a compound carries its elements' errors in proportion.", "The states at the Fermi level are averaged over about 0.1 eV.", "A label such as K1 counts that element's sites, in the structure's order.", "The formation energy is relative to bcc K, fcc Cu, fcc Rh and F₂ molecules.", "Our list of phases has no other structure of this formula, so none was compared.", "Without a U, r²SCAN can turn an insulating oxide or halide with moments into a metal.", "r²SCAN can give a metal moments that are too large, or that the real one lacks, and can choose the wrong order."], "caution": "Some of these results are doubtful; see the notes after them.", "structure": {"cell": {"a": 5.76, "c": 7.055}, "sites": [["K", "1a", 0, 0, 0], ["K", "2d", "1/3", "2/3", 0.3237], ["Cu", "2d", "1/3", "2/3", 0.8396], ["Rh", "1b", 0, 0, 0.5], ["F", "3e", 0.5, 0, 0], ["F", "6i", 0.1663, 0.8337, 0.6647]], "relaxed_in": "r²SCAN", "before_relaxation": {"source": "a calculated one from the Alexandria database", "space_group": "P-3m1", "cell": {"a": 5.863, "c": 7.182}, "sites": [["K", "1a", 0, 0, 0], ["K", "2d", "1/3", "2/3", 0.3243], ["Cu", "2d", "1/3", "2/3", 0.8401], ["Rh", "1b", 0, 0, 0.5], ["F", "3e", 0.5, 0, 0], ["F", "6i", 0.1659, 0.8341, 0.6644]]}}, "values": {"formation_energy_eV_per_atom": -2.31, "energy_above_hull_meV_per_atom": 33, "cohesive_energy_eV_per_atom": 3.89, "band_gap_eV": 0.0, "states_at_fermi_level_per_eV_per_atom": 0.17, "unenhanced_sommerfeld_coefficient_mJ_per_K2_per_mol_of_atoms": 0.39, "density_g_per_cm3": 4.25, "volume_Å3_per_atom": 13.51, "magnetic_order": "ferromagnetic", "kind_of_order_is_decided_in_this_method": true, "net_moment_μB_per_formula_unit": 1.0, "dimensions_of_bonding": 3, "is_polar": false, "nearest_neighbours_Å": {"Cu–F": 2.01, "Rh–F": 2.03, "K–F": 2.82}, "neighbours": {"K1": "12 F (6 at 2.88 and 6 at 2.89 Å) [KF₁₂ cuboctahedron]", "K2": "12 F (3 at 2.82, 6 at 2.88 and 3 at 2.93 Å) [KF₁₂ cuboctahedron]", "Cu": "6 F (3 at 2.01 and 3 at 2.07 Å) [CuF₆ octahedron]", "Rh": "6 F at 2.03 Å [RhF₆ octahedron]", "F1": "2 Cu at 2.01 Å (180° apart) and 4 K (2 at 2.82 and 2 at 2.88 Å)", "F2": "1 Rh at 2.03 Å, 1 Cu at 2.07 Å (Rh–F–Cu 178°) and 4 K (2 at 2.88, 1 at 2.89 and 1 at 2.93 Å)"}, "shortest_distances_of_other_pairs_Å": {"K–Cu": 3.41, "K–Rh": 3.53}, "lowest_mixture_of_other_formulas": [{"formula": "KCuF3", "space_group": "I4/mcm", "share_of_atoms": 0.667, "formation_energy_eV_per_atom": -2.39, "structure_is_from": "the Materials Project"}, {"formula": "K5Rh3F14", "space_group": "P4/mnc", "share_of_atoms": 0.293, "formation_energy_eV_per_atom": -2.445, "structure_is_by_analogy": true}, {"formula": "Rh", "share_of_atoms": 0.022}, {"formula": "RhF3", "space_group": "R-3c", "share_of_atoms": 0.018, "formation_energy_eV_per_atom": -1.811, "structure_is_from": "the Materials Project"}], "energy_above_that_mixture_meV_per_atom": 33}, "notes_on_the_results": {"notes": ["Through its 6 F, Cu shares corners with 3 Cu (Cu–F–Cu 180°) and 3 Rh. Through its 6 F, Rh shares corners with 6 Cu. That count leaves out K.", "The Cu ions lie on a symmetry axis and, by a rough count from the net moment, may have their d level partly filled, and no run started from a Jahn–Teller distortion that alternates from ion to ion. So r²SCAN could have missed a gap that needs such a distortion, or an order of the orbitals or charges.", "It has no gap, as the valence and conduction bands overlap, by at least 0.55 eV."]}, "run_times": {"relaxation_and_ground_state": ["The learned potential PET-MAD, first guess at the structure, which DFT may not use (15 atoms): 10 s on 4 vCPUs (Intel Xeon).", "r²SCAN single point, 4 runs (15 atoms): from 11 s (144 k-points, light settings) to 17 s (4×4×4 k-mesh, spin-polarised) on 4 vCPUs (Intel Xeon), summing to 60 s.", "r²SCAN single point, 12 runs (spin-polarised): from 7 s (30 atoms, 72 k-points, light settings) to 1.7 min (30 atoms, 288 k-points) on 16 vCPUs, summing to 5.3 min.", "r²SCAN relaxation, 3 runs (spin-polarised): from 23 s (15 atoms, 243 k-points, 5 steps) to 1.9 min (30 atoms, 108 k-points, 7 steps) on 16 vCPUs, summing to 2.7 min.", "r²SCAN single point with band energies, 4 runs (15 atoms, 576 k-points, spin-polarised): from 8 s (bands at 6 k-points) to 34 s (bands at 394 k-points) on 16 vCPUs, summing to 73 s.", "Together these used 2.5 vCPU-hours."]}}